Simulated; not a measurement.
{"formula": "Al2O3", "space_group": "Pm", "property": "effective masses", "method": {"name": "r²SCAN without spin–orbit coupling or phonons, as the bare bands' conductivity masses, averaged over each edge's carriers at 300 K", "program": "The DFT code and BoltzTraP2 26.3.1", "known_error": "We have no test on bands as narrow as its holes', whose masses depend strongly on the functional, and whose real carriers often hop as small polarons, while in our tests the electrons' masses of 12 semiconductors were 8% off HSE06's."}, "notes": ["A carrier's mass is the harmonic mean over directions.", "The distance to the next band is the least at one k-point, among the states within 0.1 eV of the edge.", "Coordinates of k are in the reciprocal axes of the conventional cell.", "The remaining notes are on the crystal's structure and ground state.", "The gap in r²SCAN is typically 20 to 30% too narrow, by our tests."], "structure": {"cell": {"a": 7.203, "b": 3.043, "c": 7.588, "beta": 90.66}, "sites": [["Al", "1a", 0, 0, 0], ["Al", "1a", 0.0011, 0, 0.3859], ["Al", "1a", 0.3799, 0, 0.1026], ["Al", "1a", 0.4267, 0, 0.5447], ["Al", "1b", 0.2023, 0.5, 0.7536], ["Al", "1b", 0.6871, 0.5, 0.2425], ["O", "1a", 0.1555, 0, 0.2026], ["O", "1a", 0.1674, 0, 0.5714], ["O", "1a", 0.2551, 0, 0.8905], ["O", "1a", 0.5385, 0, 0.345], ["O", "1a", 0.8093, 0, 0.1482], ["O", "1b", 0.4433, 0.5, 0.6536], ["O", "1b", 0.4964, 0.5, 0.0806], ["O", "1b", 0.8783, 0.5, 0.416], ["O", "1b", 0.9797, 0.5, 0.8769]], "relaxed_in": "r²SCAN", "starting_structure": "a calculated one from the Alexandria database"}, "values": {"electron_mass_mₑ": 0.45, "electron_masses_by_direction_mₑ": {"along b": 0.43, "at 7° from [10−1]": 0.45, "at 10° from [101]": 0.48}, "electron_density_of_states_mass_mₑ": 0.45, "effective_density_of_conduction_states_at_300_K_per_cm3": 7.5e+18, "conduction_bottom_at": "Γ", "distance_to_the_next_conduction_band_eV": 2.43, "hole_mass_mₑ": 8.6, "hole_masses_by_direction_mₑ": {"at 13° from a": 7.5, "along b": 7.8, "at 13° from the normal to the ab plane": 11}, "hole_density_of_states_mass_mₑ": 8.8, "effective_density_of_valence_states_at_300_K_per_cm3": 6.5e+20, "valence_top_at": "zone-boundary point k = (0, 0, 0.5)", "distance_to_the_next_valence_band_eV": 0.16}, "ground_state": {"method": "r²SCAN", "program": "dft", "energy_above_hull_meV_per_atom": 114, "magnetic_order": "none"}, "notes_on_the_results": {"notes": ["The remaining notes are on the crystal's structure and ground state.", "The crystal lies 114 meV per atom above another structure of this formula, a measured one (COD 2300448) in space group R-3c."]}, "run_times": {"this_property": ["r²SCAN single point with band energies, 5 runs (15 atoms, 60 k-points): from 7 s (bands at 124 k-points) to 26 s (bands at 320 k-points) on 16 vCPUs (Intel Xeon), summing to 66 s.", "r²SCAN single point with band energies (15 atoms, 60 k-points, bands at 1 k-point): 19 s on 4 vCPUs (Intel Xeon).", "BoltzTraP2, band interpolation and Boltzmann transport (15 atoms, 3 bands, 474 irreducible k-points): 6 s on 4 vCPUs (AMD EPYC).", "Together these used 19 vCPU-minutes."]}}